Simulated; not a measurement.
{"formula": "Zn2InCr3S8", "space_group": "R-3m", "property": "band gap and magnetic moments under pressure", "method": {"name": "r²SCAN, from cells of slightly less and more volume with the shape and atoms relaxed, at 0 K", "program": "dft", "known_error": "In our tests of r²SCAN on nine mostly stiff crystals without moments, the gap's dE/d ln V was on average 1.0 eV from the measured one and its dE/dP 7 meV per GPa, though a soft crystal's error per GPa can be many times that, and those tests say nothing of a magnet's slopes."}, "notes": ["The remaining notes are on the crystal's structure and ground state.", "r²SCAN can choose the wrong magnetic order, or give one to a crystal that really has none."], "caution": "Some of these results are doubtful; see the notes after them.", "values": {"gap_slope_with_pressure_meV_per_GPa": null, "gap_slope_with_log_volume_eV": null, "least_direct_gap_slope_with_log_volume_eV": 2.4, "log_moment_slope_with_log_volume": 0.4, "hydrostatic_bulk_modulus_GPa": 89.5}, "structure": {"cell": {"a": 7.165, "c": 17.744}, "sites": [["Zn", "6c", 0, 0, 0.3758], ["In", "3a", 0, 0, 0], ["Cr", "9d", 0.5, 0, 0.5], ["S", "6c", 0, 0, 0.2409], ["S", "18h", 0.1593, 0.8407, 0.0922]], "relaxed_in": "r²SCAN", "starting_structure": "a calculated one, made by putting other elements into a structure from the Materials Project or the Crystallography Open Database and relaxing it with the learned potential PET-OMat"}, "ground_state": {"method": "r²SCAN", "program": "dft", "energy_above_hull_meV_per_atom": 22, "band_gap_eV": 1.75, "magnetic_order": "antiferromagnetic"}, "notes_on_the_results": {"notes": ["With 2% less and more volume (steps of 0.02 in ln V), and the shape and atoms relaxed, in the same magnetic order, the pressure changes by +1.87 and −1.71 GPa, which is a bulk modulus of 89.5 GPa. Each 1% of volume changes a by 0.34% and c by 0.32%.", "The r²SCAN gap changes by −52 meV when squeezed and by +39 meV when stretched. Those make no single slope, as the bottom of the conduction bands moves to another k-point when stretched. The squeezed side alone gives a dE/d ln V of 2.59 eV and the stretched side 1.97, and neither counts as a result.", "The least direct gap changes by −52 meV when squeezed and by +44 meV when stretched, so its dE/d ln V is 2.40 eV and its dE/dP is −26.8 meV per GPa.", "The integral of the spin density's size, which is 0.73 μB per atom, changes by −0.79% when squeezed and by +0.80% when stretched, so d ln m/d ln V is 0.40.", "The remaining notes are on the crystal's structure and ground state.", "Without a U, the gap in r²SCAN of a compound with moments on an open d shell can be several times too narrow."]}, "run_times": {"this_property": ["r²SCAN relaxation in a fixed cell, 5 runs (28 atoms, 108 k-points, spin-polarised): from 15 s (1 step) to 29 s (4 steps) on 16 vCPUs (AMD EPYC), summing to 1.9 min.", "r²SCAN single point with band energies, 3 runs (28 atoms, 108 k-points, bands at 8 k-points, spin-polarised): 14 to 21 s each on 16 vCPUs (AMD EPYC), summing to 53 s.", "Together these used 45 vCPU-minutes."]}}